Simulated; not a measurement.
{"formula": "Ba2In2Sb2P", "space_group": "P-1", "property": "optical response and colour of a metal", "method": {"name": "r²SCAN+rVV10", "program": "dft", "known_error": "In our tests on 21 metals, its reflectance near 633 nm missed the measured one by 4 percentage points in the median, but by 19 to 28 in copper, TiN and AuAl₂, and in an earlier test by 38 in VN."}, "notes": ["The spectrum is that of independent particles, without local fields or spin–orbit coupling. The free electrons' damping isn't calculated, but taken as 0.1 eV. The transitions between bands are smeared by 0.1 eV, and their lifetimes, which would smooth peaks and dips, are left out.", "A reflectance is a flat surface's at normal incidence, and the colour is that of its mirror reflection in daylight. They and ε are means over polarisations. The film is free-standing and has that mean ε, and the sunlight is AM1.5G. The sphere is far smaller than the wavelength, and a value for a range is a mean over photon energy.", "The lowest plasmon is taken as the first energy at which ε₁ rises through zero with an ε₂ under 2, or under 5 if that zero is sharp. The strongest peak of energy loss can lie far higher. Over 8 eV ε₁ often grazes zero, so the plasmon can be many eV wide, and another zero could have counted. Its energy hasn't been tested against measurement."], "values": {"unscreened_plasma_energy_of_free_electrons_eV": 3.88, "least_unscreened_plasma_energy_over_polarisations_eV": 1.1, "polarisation_of_plasmon_and_onset": "in the direction in which the crystal conducts best", "lowest_plasmon_eV": 11.36, "interband_onset_eV": null, "reflectance_percent": {"450 nm": 47, "550 nm": 46, "633 nm": 45, "650 nm": 45}, "permittivity_at_633_nm": {"ε1": 4.7, "ε2": 12}, "interband_ε2": {"0.5 eV": 17, "0.75 eV": 21, "1 eV": 20, "1.25 eV": 14, "1.5 eV": 12, "2 eV": 12, "3 eV": 12, "5 eV": 6.8}, "colour_CIELAB": {"L*": 73, "a*": 1, "b*": -1, "C*": 1}, "sunlight_absorbed_by_an_opaque_piece_percent": 49, "daylight_through_a_10_nm_film_percent": 35, "width_of_hyperbolic_range_eV": 0.28, "absorption_of_a_small_sphere_in_water_um2_per_um3": {"400 to 700 nm": 17, "700 to 1350 nm": 6.0}, "mean_interband_ε2_from_800_to_2500_nm": 17}, "structure": {"cell": {"a": 4.314, "b": 6.784, "c": 8.418, "alpha": 109.75, "beta": 91.2, "gamma": 107.04}, "sites": [["Ba", "2i", 0.4836, 0.9889, 0.7272], ["In", "2i", 0.2282, 0.4264, 0.1079], ["Sb", "2i", 0.1645, 0.4202, 0.6174], ["P", "1a", 0, 0, 0]], "relaxed_in": "r²SCAN+rVV10", "starting_structure": "a calculated one from the Alexandria database"}, "ground_state": {"method": "r²SCAN+rVV10", "program": "dft", "energy_above_hull_meV_per_atom": 115, "magnetic_order": "none"}, "notes_on_the_results": {"notes": ["The free electrons' plasma energy is 3.88 eV (5.0 at 7° from c, 4.3 at 8° from a and 1.1 perpendicular to the ac plane). The plasmon is given for light polarised in the direction in which the crystal conducts best. With the transitions between bands, the lowest plasmon lies at 11.36 eV, where that polarisation's ε₁ rises through zero and ε₂, with the free electrons' part, is 0.56.", "Up to 8 eV, the mean ε₂ of the transitions between bands has local peaks of 21 at 0.8 eV and 13 at 2.6 eV. For light polarised in the direction in which the crystal conducts best, the ε₂ of the transitions between bands is already over 1 at 0.3 eV, the lowest energy that is looked at, so no onset is given. A clear window, in which it stays under 1 just above the plasmon, is looked for only where the plasmon lies under 5 eV.", "At 633 nm, by axis, ε is −2.6 + 11i at 6° from c, 1.4 + 15i at 7° from a and 15 + 9.1i nearly perpendicular to the ac plane. Depending on the polarisation, the reflectance runs from 40 to 49%, a contrast of 9 points.", "The absorption of a small sphere of it in water has no strong, clear peak between 0.5 and 5 eV, but rises to 73 μm² per μm³ by 5 eV. The sphere's plasmon needs ε₁ near −3.5 and a small ε₂.", "From 0.33 eV to 0.61 eV the crystal is hyperbolic: ε₁ is negative for one polarisation and positive for another, and in both larger in size than ε₂. The loss matters least at 0.40 eV, where ε is −124 + 57i at 3° from c and 8.5 + 3.2i perpendicular to the ac plane. Its lower end is set by the positive ε₁, and just beyond it ε is 4.9 + 4.9i perpendicular to the ac plane. Its upper end is set by the negative ε₁, and just beyond it ε is −37 + 39i at 16° from c."]}, "run_times": {"this_property": ["r²SCAN+rVV10 single point with independent-particle optics (7 atoms, 336 k-points, 168-point k-mesh for the optics, 112 bands, k·p interpolation between the k-points): 87 s on 16 vCPUs (AMD EPYC)."]}}